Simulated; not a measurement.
{"formula": "Ba3N", "space_group": "P6_3/mcm", "property": "vacancy", "of": {"defect": "N vacancy", "charge": 0}, "method": {"name": "r²SCAN+rVV10 supercell, relaxed in a fixed cell", "program": "dft", "known_error": "In 25 pure metals the vacancy's energy was 0.3 eV from the measured one on average and up to 1.1 eV off; no alloy or metallic compound was checked, and of magnetic compounds only two oxides, whose O vacancies were 0.3 and 0.9 eV too high."}, "notes": ["It is in a supercell of 48 atoms that repeats every 13.3 Å.", "Its cell was run without spin, so no moment was looked for.", "In the compound the chemical potential of N is at most its element's, and wherever it is lower, the vacancy costs less by as much."], "caution": "The crystal's structure or ground state is in some doubt; see the notes after the results.", "values": {"formation_energy_with_its_atom_put_in_its_element_eV": 2.42, "the_same_with_no_atom_moved_eV": 2.9, "element_as": "N₂ molecules", "change_of_net_moment_muB": null}, "structure": {"cell": {"a": 7.69, "c": 6.995}, "sites": [["Ba", "6g", 0.2696, 0, 0.25], ["N", "2b", 0, 0, 0]], "relaxed_in": "r²SCAN+rVV10", "starting_structure": "a calculated one from the Materials Project"}, "ground_state": {"method": "r²SCAN+rVV10", "program": "dft", "energy_above_hull_meV_per_atom": 0, "magnetic_order": "none"}, "notes_on_the_results": {"notes": ["Relaxing moves the nearest atoms: 6 Ba by 0.24 Å outwards.", "A learned potential (PET-OMat) gave DFT its first guess, and found no other low minimum by pushing the atoms around this vacancy. From the undistorted crystal, DFT reached the same energy.", "The remaining notes are on the crystal's structure and ground state.", "No moments are counted, by the atomic spheres and the net moment, but the run that gives the ground state's energy is spin-polarised, which the real crystal may not be. Its spin density's absolute value adds up to 0.17 μB per atom. Other results here may be for a state without spin."]}, "run_times": {"this_property": ["The learned potential PET-OMat, relaxations of a supercell with a vacancy (47 atoms, 1 defect position): 34 s on 16 vCPUs (AMD EPYC).", "r²SCAN+rVV10 relaxation in a fixed cell, 3 runs (2×2×2 k-mesh): from 30 s to 36 s (both of those: 47 atoms, 6 steps) on 16 vCPUs (AMD EPYC), summing to 99 s.", "r²SCAN+rVV10 single point, 4 runs: from 8 s (8 atoms, 750 k-points) to 61 s (47 atoms, 5×5×5 k-mesh) on 16 vCPUs (AMD EPYC), summing to 2.1 min.", "r²SCAN+rVV10 single point (8 atoms, 48 k-points): 8 s on 4 vCPUs (AMD EPYC).", "Together these used 70 vCPU-minutes.", "Its runs, timed or not, include those on the perfect crystal, but not any shared ones behind its element's energy."]}}